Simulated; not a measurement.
{"formula": "Ni3B", "space_group": "I-4", "property": "optical response and colour of a metal", "method": {"name": "r²SCAN", "program": "dft", "known_error": "In our tests on 21 metals, its reflectance near 633 nm missed the measured one by 4 percentage points in the median, but by 19 to 28 in copper, TiN and AuAl₂, and in an earlier test by 38 in VN."}, "notes": ["The spectrum is that of independent particles, without local fields or spin–orbit coupling. The free electrons' damping isn't calculated, but taken as 0.1 eV. The transitions between bands are smeared by 0.1 eV, and their lifetimes, which would smooth peaks and dips, are left out.", "A reflectance is a flat surface's at normal incidence, and the colour is that of its mirror reflection in daylight. They and ε are means over polarisations. The film is free-standing and has that mean ε, and the sunlight is AM1.5G. The sphere is far smaller than the wavelength, and a value for a range is a mean over photon energy.", "The lowest plasmon is taken as the first energy at which ε₁ rises through zero with an ε₂ under 2, or under 5 if that zero is sharp. The strongest peak of energy loss can lie far higher. Over 8 eV ε₁ often grazes zero, so the plasmon can be many eV wide, and another zero could have counted. Its energy hasn't been tested against measurement."], "structure": {"cell": {"a": 8.353, "c": 4.15}, "sites": [["Ni", "8g", 0.0177, 0.1397, 0.2398], ["Ni", "8g", 0.0889, 0.6032, 0.0055], ["Ni", "8g", 0.1859, 0.7127, 0.521], ["B", "8g", 0.0259, 0.2108, 0.7394]], "relaxed_in": "r²SCAN", "starting_structure": "a guess, made by putting other elements into another crystal's structure, and relaxing or resizing it with learned potentials"}, "values": {"unscreened_plasma_energy_of_free_electrons_eV": 2.99, "least_unscreened_plasma_energy_over_polarisations_eV": 2.46, "polarisation_of_plasmon_and_onset": "along c", "lowest_plasmon_eV": 16.95, "interband_onset_eV": null, "reflectance_percent": {"450 nm": 50, "550 nm": 58, "633 nm": 63, "650 nm": 64}, "permittivity_at_633_nm": {"ε1": -8.9, "ε2": 17}, "interband_ε2": {"0.5 eV": 125, "0.75 eV": 85, "1 eV": 55, "1.25 eV": 36, "1.5 eV": 25, "2 eV": 16, "3 eV": 11, "5 eV": 7.6}, "plasmonic_quality_−ε1/ε2_at_633_nm": 0.54, "colour_CIELAB": {"L*": 81, "a*": 2, "b*": 8, "C*": 8}, "sunlight_absorbed_by_an_opaque_piece_percent": 34, "daylight_through_a_10_nm_film_percent": 29, "width_of_hyperbolic_range_eV": 0.0, "absorption_of_a_small_sphere_in_water_um2_per_um3": {"400 to 700 nm": 20, "700 to 1350 nm": 3.9}, "mean_interband_ε2_from_800_to_2500_nm": 61}, "ground_state": {"method": "r²SCAN", "program": "dft", "energy_above_hull_meV_per_atom": 41, "magnetic_order": "none"}, "notes_on_the_results": {"notes": ["The free electrons' plasma energy is 2.99 eV (2.5 across c and 3.8 along c). The plasmon is given for light polarised along c, where the crystal conducts best. That polarisation's ε₁ first rises through zero at 4.26 eV, but with an ε₂ of 8.1 that is too damped to count as a plasmon. The lowest zero that is sharp, or has little loss, is the plasmon at 16.95 eV.", "For light polarised along c, the ε₂ of the transitions between bands is already over 1 at 0.3 eV, the lowest energy that is looked at, so no onset is given. A clear window, in which it stays under 1 just above the plasmon, is looked for only where the plasmon lies under 5 eV.", "At 633 nm, depending on the polarisation, it reflects 65% across c and 60% along c, a contrast of 5 points.", "The absorption of a small sphere of it in water has no strong, clear peak between 0.5 and 5 eV, but rises to 58 μm² per μm³ by 5 eV. The sphere's plasmon needs ε₁ near −3.5 and a small ε₂.", "From 5.66 eV to 6.31 eV, ε₁ is negative for one polarisation and positive for another, and that is the widest of several such stretches. But to count as hyperbolic it has to be larger in size than ε₂ in both, and no such range is 0.05 eV wide. Within that stretch it comes nearest at 6.15 eV, where ε is −0.74 + 6.8i across c and 0.81 + 7.5i along c.", "The remaining notes are on the crystal's structure and ground state.", "The crystal lies 41 meV per atom above another structure of this formula, a measured one (COD 8102955) in space group Pnma."]}, "run_times": {"this_property": ["r²SCAN single point with independent-particle optics (16 atoms, 648 k-points, 227 bands, k·p interpolation between the k-points): 1.8 min on 16 vCPUs (AMD EPYC)."]}}